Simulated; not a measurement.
{"formula": "CsI", "space_group": "Pm-3m", "property": "a U for most anions' p and metals' d shells, and the gap", "method": {"name": "ACBN0, starting from the crystal as relaxed in r²SCAN+rVV10", "program": "Octopus 16.4; Quantum ESPRESSO 7.5", "run_in": "PBEsol+U by ACBN0", "as_run": ["Octopus calculated a U, less its J, for each shell below, from its own orbitals and occupations by ACBN0, self-consistently in PBEsol, without spin or spin–orbit coupling and with no atom moved."], "by_quantity": ["band gap: PBEsol with ACBN0's U's"], "in_general": "ACBN0 gives most anions' p shells and most metals' filled or filling d shells a U, from their Hartree–Fock energy, self-consistently in PBEsol without spin–orbit coupling. Its orbitals aren't orthogonalised, which can change gaps by 1 eV. A magnet starts from its ground state's order, and its orbitals' states aren't searched. On 67 crystals, four magnetic, our tests missed measured gaps by 0.5 eV on average, and by up to 2.4. Octopus calculates the U's and the bands, and Quantum ESPRESSO checks the gap with the same U's. Our own scripts read the gaps from them."}, "notes": ["Octopus calculated a U, less its J, for each shell below, from its own orbitals and occupations by ACBN0, self-consistently in PBEsol, without spin or spin–orbit coupling and with no atom moved.", "Hubbard U: I 5p 4.33 eV. No other shell gets one. A state counts towards a U by its share on that shell, so the U is smaller, often by half, where the shell's band mixes with another.", "The band edges were sought on the k-mesh, and at the ground state's own edges and nearest valleys."], "values": {"band_gap_by_ACBN0_in_eV": 5.45, "mean_U_of_the_most_electronegative_anion's_p_shell_by_ACBN0_in_eV": 4.3}, "structure": {"cell": {"a": 4.537}, "sites": [["Cs", "1a", 0, 0, 0], ["I", "1b", 0.5, 0.5, 0.5]], "relaxed_in": "r²SCAN+rVV10", "starting_structure": "a measured one from the Crystallography Open Database"}, "notes_on_the_results": {"notes": ["Band gap: those U's give 5.45 eV (Quantum ESPRESSO, which checks it, gives 5.43 eV). It is indirect, and the least direct one is 5.54 eV. In plain PBEsol, on the same structure, the gap is 3.78 eV."]}, "run_times": {"this_calculation": ["Octopus, PBEsol ACBN0 self-consistent DFT+U ground state with a second run without U (2 atoms, 4×4×4 k-mesh, 28×28×28 real-space grid): 52 s on 16 vCPUs (AMD EPYC)."]}}